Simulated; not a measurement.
{"formula": "Na3Bi2NpS6", "space_group": "C2/m", "property": "magnetic ordering temperature, exchange couplings and magnons", "method": {"name": "r²SCAN linear response, with a classical Monte Carlo", "program": "The DFT code and UppASD 6.0.2", "known_error": "Our tests had too few crystals with such spins to give its error."}, "notes": ["These values belong to the calculated collinear order, which may well not be the real one, and another order would have others.", "The spins are turned slightly, with all the electrons free to relax, and the energy is mapped on E = −Σ J e·e over pairs of unit vectors, so a positive J favours parallel spins.", "The response is on a k-mesh of 32 points, with 252 empty bands and a smearing of 0.05 eV.", "The Curie–Weiss temperature is much rougher than an ordering temperature, and can have the wrong sign where couplings compete.", "With the same couplings, quantum spins S would have mean-field and Curie–Weiss temperatures (S + 1)/S times as large as these classical ones.", "The remaining notes are on the crystal's structure and ground state.", "A partly filled 5f shell has several states in r²SCAN, and a calculation can end in one that is up to 0.1 eV per atom above the lowest, with another gap and another ranking of the magnetic orders.", "The ground state's moments on neptunium are the spins alone, without the orbital moments that spin–orbit coupling brings. The real moments on neptunium, and their order, may be quite different, or they may vanish.", "r²SCAN puts the filled 5f levels of neptunium too high and the empty ones too low, so the real gap may be much wider than r²SCAN's.", "The ground state's two gaps alone don't show whether spin–orbit coupling has inverted the bands.", "With spin–orbit coupling a gap in r²SCAN is usually too narrow, unless the bands are inverted, so it needn't be nearer the real one than the gap without.", "r²SCAN can choose the wrong magnetic order, or give one to a crystal that really has none."], "caution": "Some of these results are doubtful; see the notes after them.", "values": {"neel_temperature_K": null}, "structure": {"cell": {"a": 7.035, "b": 12.183, "c": 7.113, "beta": 109.21}, "sites": [["Na", "2a", 0, 0, 0], ["Na", "4g", 0, 0.33, 0], ["Bi", "4h", 0, 0.1664, 0.5], ["Np", "2d", 0, 0.5, 0.5], ["S", "4i", 0.2469, 0, 0.7381], ["S", "8j", 0.2452, 0.3339, 0.7374]], "relaxed_in": "r²SCAN", "starting_structure": "a calculated one from the Alexandria database"}, "ground_state": {"method": "r²SCAN", "program": "dft", "energy_above_hull_meV_per_atom": 2, "magnetic_order": "antiferromagnetic", "kind_of_order_is_decided_in_this_method": false}, "notes_on_the_results": {"notes": ["Because of the f moments of Np, none of the figures below is given as a value.", "In this calculation it is an insulator. Its spins are Np 3.99 μB, with what they induce around them. Spin–orbit coupling is left out, and the functional describes the f moments of Np badly, so what follows may be far from the truth.", "The chief couplings in meV, each with the first atom's number of such neighbours and how their spins lie: Np–Np −0.33 (6 at 7.03 Å, 67% opposed), +0.02 (2 at 7.11 Å, parallel), +0.02 (2 at 8.19 Å, opposed), +0.02 (4 at 9.14 Å, half opposed).", "All of one atom's couplings add up to: Np +0.69 meV. In such a sum each counts as positive where it favours this order. The model fades them out between 7 and 14 Å, and each sum is of the faded ones, though the chief couplings are given whole. Pairs that the crystal's symmetry relates have different couplings in this order, which no Heisenberg model on a rigid lattice would give. The couplings are therefore averaged, and then add up to: Np +0.67 meV. In the model, parallel spins lie 1.3 meV per spin above this order, with the structure held.", "Cooled in UppASD, the model ends in a spiral or canted state, 0.18 meV per spin below this order. That gain is 35.0% of the cooled state's energy. In that state the Np–Np pairs at 7.03 Å that are parallel in this order have a mean cosine of −0.50, and the Np–Np pairs at 7.03 Å that are opposed in this order have a mean cosine of −0.50. That is for the averaged couplings. With those that were calculated, a small turn lowers this order's energy markedly, so a canted state or another order may lie lower.", "In a classical Monte Carlo (UppASD) the cooled state orders at 1.6 K, against 4.0 K in mean field. That state isn't the collinear order that was calculated. Couplings from small turns may not hold so far from the calculated order, so they suggest only that turning some spins would lower it. The Curie–Weiss temperature is −7.2 K for these classical spins.", "In our tests this response put near neighbours' couplings up to about 4 meV too far in favour of the order that it started from. With couplings as weak as these, that can decide whether the order is stable, and raise its temperature and its magnons' energies and speeds.", "The remaining notes are on the crystal's structure and ground state.", "Its orders lie further apart than couplings of spins could put them, mostly by their fillings of the 5f orbitals, so the order is in doubt."]}, "run_times": {"this_property": ["r²SCAN single point (24 atoms, 32 k-points, spin-polarised, light settings): 28 s on 16 vCPUs (Intel Xeon).", "r²SCAN single point with exchange couplings (24 atoms, 32 k-points, spin-polarised): 6.2 min on 32 vCPUs (Intel Xeon).", "UppASD, classical Heisenberg Monte Carlo temperature scan with the model's ground state (2 spins and 34 couplings per cell, supercells of some thousands of spins): 31 s on 16 vCPUs (AMD EPYC).", "Together these used 3.6 vCPU-hours."]}}